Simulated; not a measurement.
{"series": "on α-cristobalite SiO₂(101) with 4.9 single silanols per nm²: first AlL₃ binds at O–H and loses L as HL; and in this step N₂H₄ replaces the grafted group's L with NHNH₂, releasing HL", "what_changes": "the ligand L", "about": "These values are gathered from the members' own records, and the series may have further members that aren't given here. A pair of members is compared in the methods that have both. The methods disagree on it if two put it in opposite orders, each by more than any stated margin, and it's otherwise too close to tell if one is within that margin. Signs are counted likewise. A percentage is null where the mean size is within the margin. Agreement between methods doesn't show that they're right.", "quantities": [{"quantity": "the largest rise on the whole way from the reactants to the products, any desorption included, in eV", "methods_and_checks": ["Plane-wave PAW DFT on slabs in VASP 6.6.1, with no zero-point terms. A learned potential proposed the structures, r²SCAN+rVV10 converged them, and any other method is a single point on those. This sort of step missed our check against measurements. Against 4 measured apparent activation energies, of silanes with silica's OH and of water with Al–CH₃, with zero-point terms added, r²SCAN+rVV10 was off by 0.27 eV on average (31% of their mean size), and too low in 2. On the same structures the error was 0.26 eV (30%) in HSE06-D3(BJ), 0.28 eV (33%) in rev-vdW-DF2, 0.48 eV (56%) in RPBE. Of 5 differences over 0.3 eV between those cases, r²SCAN+rVV10 had the right sign in 3, and was off by 0.45 eV (55%) on average. One reference was measured in supercritical CO₂, and one is our slope through two measured rates. No barrier of a metal precursor, or on a nitride, was checked. As a rough test of energies, one molecule's ligand exchanges in r²SCAN+rVV10 released this share of a whole cycle's measured heat, which includes the film's condensation: 72% for Al₂O₃. These checks, and any counts of repeated searches, are from calculations in our DFT code, another code. On our DFT code's structures for 81 cases, VASP's barriers and energies differed from that code's by a mean 0.016 eV in r²SCAN+rVV10 (1.4% of their mean size), by 0.009 eV or less in HSE06-D3(BJ) and RPBE (under 1%), and by 0.031 eV in rev-vdW-DF2 (3%). In the 38 quickest of 64 cases that were repeated whole, r²SCAN+rVV10's values differed by a median 0.013 eV (1%). But three of those searches ended with another path or site, and had values up to fourfold, or 1.5 eV, apart. RPBE has no dispersion term, so can put a state that dispersion binds, as it does a large adsorbed molecule, far too high. The methods' agreement is therefore also counted without it. A value “on a cluster” is a hybrid's on the slab, corrected to the named method on a cluster that is cut from it, and so isn't independent of that hybrid's."], "members": [{"member": "Cl", "r²SCAN+rVV10": 1.88, "CCSD(T) on a cluster": 1.84, "HSE06-D3(BJ)": 1.95, "rev-vdW-DF2": 1.74, "RPBE": 1.68, "ωB97M-V on a cluster": 1.85}, {"member": "Et", "r²SCAN+rVV10": 0.74, "CCSD(T) on a cluster": 1.04, "HSE06-D3(BJ)": 0.9, "rev-vdW-DF2": 0.72, "RPBE": 0.94, "ωB97M-V on a cluster": 1.0}], "agreement": {"margin": 0.03, "all methods but CCSD(T) on a cluster and RPBE and ωB97M-V on a cluster": {"on_each_member's_sign": {"agree": 2, "disagree": 0}, "on_each_pair's_order": {"agree": 1, "disagree": 0}}, "all methods": {"on_each_member's_sign": {"agree": 2, "disagree": 0}, "on_each_pair's_order": {"agree": 1, "disagree": 0}}, "HSE06-D3(BJ) against r²SCAN+rVV10": {"on_each_member's_sign": {"agree": 2, "disagree": 0}, "on_each_pair's_order": {"agree": 1, "disagree": 0}, "mean_difference": 0.115, "mean_absolute_difference_as_percent_of_the_mean_size": 8.8, "mean_absolute_difference_in_changes_between_members_as_percent_of_their_mean_size": 7.9}, "rev-vdW-DF2 against r²SCAN+rVV10": {"on_each_member's_sign": {"agree": 2, "disagree": 0}, "on_each_pair's_order": {"agree": 1, "disagree": 0}, "mean_difference": -0.08, "mean_absolute_difference_as_percent_of_the_mean_size": 6.1, "mean_absolute_difference_in_changes_between_members_as_percent_of_their_mean_size": 10.5}, "CCSD(T) on a cluster against r²SCAN+rVV10": {"on_each_member's_sign": {"agree": 2, "disagree": 0}, "on_each_pair's_order": {"agree": 1, "disagree": 0}, "mean_difference": 0.13, "mean_absolute_difference_as_percent_of_the_mean_size": 13.0, "mean_absolute_difference_in_changes_between_members_as_percent_of_their_mean_size": 29.8}, "RPBE against r²SCAN+rVV10": {"on_each_member's_sign": {"agree": 2, "disagree": 0}, "on_each_pair's_order": {"agree": 1, "disagree": 0}, "mean_difference": 0.0, "mean_absolute_difference_as_percent_of_the_mean_size": 15.3, "mean_absolute_difference_in_changes_between_members_as_percent_of_their_mean_size": 35.1}, "ωB97M-V on a cluster against r²SCAN+rVV10": {"on_each_member's_sign": {"agree": 2, "disagree": 0}, "on_each_pair's_order": {"agree": 1, "disagree": 0}, "mean_difference": 0.115, "mean_absolute_difference_as_percent_of_the_mean_size": 11.1, "mean_absolute_difference_in_changes_between_members_as_percent_of_their_mean_size": 25.4}}}, {"quantity": "the adsorption energy, in eV", "methods_and_checks": ["Plane-wave PAW DFT on slabs in VASP 6.6.1, with no zero-point terms. A learned potential proposed the structures, r²SCAN+rVV10 converged them, and any other method is a single point on those. This sort of step missed our check against measurements. Against 4 measured apparent activation energies, of silanes with silica's OH and of water with Al–CH₃, with zero-point terms added, r²SCAN+rVV10 was off by 0.27 eV on average (31% of their mean size), and too low in 2. On the same structures the error was 0.26 eV (30%) in HSE06-D3(BJ), 0.28 eV (33%) in rev-vdW-DF2, 0.48 eV (56%) in RPBE. Of 5 differences over 0.3 eV between those cases, r²SCAN+rVV10 had the right sign in 3, and was off by 0.45 eV (55%) on average. One reference was measured in supercritical CO₂, and one is our slope through two measured rates. No barrier of a metal precursor, or on a nitride, was checked. As a rough test of energies, one molecule's ligand exchanges in r²SCAN+rVV10 released this share of a whole cycle's measured heat, which includes the film's condensation: 72% for Al₂O₃. These checks, and any counts of repeated searches, are from calculations in our DFT code, another code. On our DFT code's structures for 81 cases, VASP's barriers and energies differed from that code's by a mean 0.016 eV in r²SCAN+rVV10 (1.4% of their mean size), by 0.009 eV or less in HSE06-D3(BJ) and RPBE (under 1%), and by 0.031 eV in rev-vdW-DF2 (3%). In the 38 quickest of 64 cases that were repeated whole, r²SCAN+rVV10's values differed by a median 0.013 eV (1%). But three of those searches ended with another path or site, and had values up to fourfold, or 1.5 eV, apart. RPBE has no dispersion term, so can put a state that dispersion binds, as it does a large adsorbed molecule, far too high. The methods' agreement is therefore also counted without it. A value “on a cluster” is a hybrid's on the slab, corrected to the named method on a cluster that is cut from it, and so isn't independent of that hybrid's."], "members": [{"member": "Cl", "note": "In its adsorbed state a bond of the surface's own has already changed.", "r²SCAN+rVV10": -1.25, "CCSD(T) on a cluster": -1.21, "HSE06-D3(BJ)": -1.26, "rev-vdW-DF2": -1.18, "RPBE": -0.87, "ωB97M-V on a cluster": -1.2}, {"member": "Et", "note": "In its adsorbed state a bond of the surface's own has already changed.", "r²SCAN+rVV10": -1.2, "CCSD(T) on a cluster": -1.19, "HSE06-D3(BJ)": -1.22, "rev-vdW-DF2": -1.12, "RPBE": -0.79, "ωB97M-V on a cluster": -1.16}], "agreement": {"margin": 0.03, "all methods but CCSD(T) on a cluster and RPBE and ωB97M-V on a cluster": {"on_each_member's_sign": {"agree": 2, "disagree": 0}, "on_each_pair's_order": {"agree": 1, "disagree": 0}}, "all methods": {"on_each_member's_sign": {"agree": 2, "disagree": 0}, "on_each_pair's_order": {"agree": 0, "disagree": 0, "too_close_to_tell": 1}}, "HSE06-D3(BJ) against r²SCAN+rVV10": {"on_each_member's_sign": {"agree": 2, "disagree": 0}, "on_each_pair's_order": {"agree": 1, "disagree": 0}, "mean_difference": -0.015, "mean_absolute_difference_as_percent_of_the_mean_size": 1.2, "mean_absolute_difference_in_changes_between_members_as_percent_of_their_mean_size": 20.0}, "rev-vdW-DF2 against r²SCAN+rVV10": {"on_each_member's_sign": {"agree": 2, "disagree": 0}, "on_each_pair's_order": {"agree": 1, "disagree": 0}, "mean_difference": 0.075, "mean_absolute_difference_as_percent_of_the_mean_size": 6.1, "mean_absolute_difference_in_changes_between_members_as_percent_of_their_mean_size": 20.0}, "CCSD(T) on a cluster against r²SCAN+rVV10": {"on_each_member's_sign": {"agree": 2, "disagree": 0}, "on_each_pair's_order": {"agree": 0, "disagree": 0, "too_close_to_tell": 1}, "mean_difference": 0.025, "mean_absolute_difference_as_percent_of_the_mean_size": 2.0, "mean_absolute_difference_in_changes_between_members_as_percent_of_their_mean_size": 60.0}, "RPBE against r²SCAN+rVV10": {"on_each_member's_sign": {"agree": 2, "disagree": 0}, "on_each_pair's_order": {"agree": 1, "disagree": 0}, "mean_difference": 0.395, "mean_absolute_difference_as_percent_of_the_mean_size": 32.2, "mean_absolute_difference_in_changes_between_members_as_percent_of_their_mean_size": 60.0}, "ωB97M-V on a cluster against r²SCAN+rVV10": {"on_each_member's_sign": {"agree": 2, "disagree": 0}, "on_each_pair's_order": {"agree": 1, "disagree": 0}, "mean_difference": 0.045, "mean_absolute_difference_as_percent_of_the_mean_size": 3.7, "mean_absolute_difference_in_changes_between_members_as_percent_of_their_mean_size": 20.0}}}, {"quantity": "the reaction energy, in eV", "methods_and_checks": ["Plane-wave PAW DFT on slabs in VASP 6.6.1, with no zero-point terms. A learned potential proposed the structures, r²SCAN+rVV10 converged them, and any other method is a single point on those. This sort of step missed our check against measurements. Against 4 measured apparent activation energies, of silanes with silica's OH and of water with Al–CH₃, with zero-point terms added, r²SCAN+rVV10 was off by 0.27 eV on average (31% of their mean size), and too low in 2. On the same structures the error was 0.26 eV (30%) in HSE06-D3(BJ), 0.28 eV (33%) in rev-vdW-DF2, 0.48 eV (56%) in RPBE. Of 5 differences over 0.3 eV between those cases, r²SCAN+rVV10 had the right sign in 3, and was off by 0.45 eV (55%) on average. One reference was measured in supercritical CO₂, and one is our slope through two measured rates. No barrier of a metal precursor, or on a nitride, was checked. As a rough test of energies, one molecule's ligand exchanges in r²SCAN+rVV10 released this share of a whole cycle's measured heat, which includes the film's condensation: 72% for Al₂O₃. These checks, and any counts of repeated searches, are from calculations in our DFT code, another code. On our DFT code's structures for 81 cases, VASP's barriers and energies differed from that code's by a mean 0.016 eV in r²SCAN+rVV10 (1.4% of their mean size), by 0.009 eV or less in HSE06-D3(BJ) and RPBE (under 1%), and by 0.031 eV in rev-vdW-DF2 (3%). In the 38 quickest of 64 cases that were repeated whole, r²SCAN+rVV10's values differed by a median 0.013 eV (1%). But three of those searches ended with another path or site, and had values up to fourfold, or 1.5 eV, apart. RPBE has no dispersion term, so can put a state that dispersion binds, as it does a large adsorbed molecule, far too high. The methods' agreement is therefore also counted without it. A value “on a cluster” is a hybrid's on the slab, corrected to the named method on a cluster that is cut from it, and so isn't independent of that hybrid's."], "members": [{"member": "Cl", "r²SCAN+rVV10": 0.55, "HSE06-D3(BJ)": 0.59, "rev-vdW-DF2": 0.47, "RPBE": 0.69}, {"member": "Et", "r²SCAN+rVV10": -1.61, "HSE06-D3(BJ)": -1.48, "rev-vdW-DF2": -1.57, "RPBE": -1.25}], "agreement": {"margin": 0.03, "all methods but RPBE": {"on_each_member's_sign": {"agree": 2, "disagree": 0}, "on_each_pair's_order": {"agree": 1, "disagree": 0}}, "all methods": {"on_each_member's_sign": {"agree": 2, "disagree": 0}, "on_each_pair's_order": {"agree": 1, "disagree": 0}}, "HSE06-D3(BJ) against r²SCAN+rVV10": {"on_each_member's_sign": {"agree": 2, "disagree": 0}, "on_each_pair's_order": {"agree": 1, "disagree": 0}, "mean_difference": 0.085, "mean_absolute_difference_as_percent_of_the_mean_size": 7.9, "mean_absolute_difference_in_changes_between_members_as_percent_of_their_mean_size": 4.2}, "rev-vdW-DF2 against r²SCAN+rVV10": {"on_each_member's_sign": {"agree": 2, "disagree": 0}, "on_each_pair's_order": {"agree": 1, "disagree": 0}, "mean_difference": -0.02, "mean_absolute_difference_as_percent_of_the_mean_size": 5.6, "mean_absolute_difference_in_changes_between_members_as_percent_of_their_mean_size": 5.6}, "RPBE against r²SCAN+rVV10": {"on_each_member's_sign": {"agree": 2, "disagree": 0}, "on_each_pair's_order": {"agree": 1, "disagree": 0}, "mean_difference": 0.25, "mean_absolute_difference_as_percent_of_the_mean_size": 23.1, "mean_absolute_difference_in_changes_between_members_as_percent_of_their_mean_size": 10.2}}}]}